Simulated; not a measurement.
{"formula": "CaCrSi2O6", "space_group": "C2/c", "property": "phonon spectrum", "method": {"name": "harmonic phonons by finite displacements in r²SCAN+U", "program": "Our DFT code for the forces and phonopy 4.13 for the interpolation, with our own scripts for the force constants and sums", "known_error": "In our tests of r²SCAN, 11 of 136 crystals with a measured structure had an imaginary mode, and in 7 crystals whose lowest mode was at 20i to 73i cm⁻¹, VASP's lay within 9 cm⁻¹ of it."}, "notes": ["The force constants are from frozen waves at 6 distinct wavevectors, on a superlattice that is at least 10 Å across.", "The LO–TO splitting is from Born charges and ε∞ found by perturbation theory in our DFT code with PBEsol+U, on the crystal as relaxed in PBEsol+U, with a U of 2.8 eV on Cr, so the longitudinal modes and the highest frequency are less sure than the rest.", "The optical frequencies at Γ are without the shift of the longitudinal modes.", "The zone's boundary is listed only where a wave doubles the cell.", "The dispersion's lines are in the reciprocal axes of the conventional cell, and run from Γ up to the wave that doubles the primitive cell. A point with * is interpolated, which is least sure for the lowest branches, and can make a real mode imaginary. At ζ = 0 the longitudinal modes have their shift for that direction.", "A negative frequency is an imaginary one.", "Wavevectors q are in the reciprocal axes of the conventional cell.", "The remaining notes are on the crystal's structure and ground state.", "In our tests on oxides, the gap in r²SCAN with a U missed measured ones by 0.5 eV on average, and was about as often too wide as too narrow.", "r²SCAN+U can choose the wrong magnetic order, or give one to a crystal that really has none."], "caution": "Some of these results are doubtful; see the notes after them.", "structure": {"cell": {"a": 9.955, "b": 9.253, "c": 5.216, "beta": 106.08}, "sites": [["Ca", "4e", 0, 0.1978, 0.25], ["Cr", "4e", 0, 0.5946, 0.25], ["Si", "8f", 0.2145, 0.0925, 0.7749], ["O", "8f", 0.1171, 0.4044, 0.137], ["O", "8f", 0.1386, 0.2408, 0.6736], ["O", "8f", 0.1548, 0.0217, 0.0164]], "relaxed_in": "r²SCAN+U (U = 1 eV on Cr)", "starting_structure": "a calculated one from the Materials Project"}, "values": {"has_imaginary_modes": true, "most_imaginary_frequency_cm-1": -141, "most_imaginary_at": "q = (1, 0, 0)", "highest_frequency_cm-1": 1132, "optical_frequencies_at_gamma_cm-1": [93, 113, 114, 126, 139, 152, 154, 160, 180, 190, 192, 209, 209, 225, 236, 251, 265, 272, 285, 286, 292, 304, 313, 327, 335, 337, 349, 381, 395, 416, 422, 443, 451, 453, 477, 486, 492, 497, 512, 519, 550, 620, 647, 673, 700, 863, 864, 876, 905, 940, 962, 969, 999, 1021, 1030, 1035, 1054], "highest_longitudinal_frequency_at_gamma_cm-1": 1114, "frequencies_at_zone_boundary_cm-1": {"q = (1, 0, 0)": [-141, -124, 84, 92, 118, 126, 127, 131, 158, 160, 170, 180, 186, 194, 196, 206, 221, 228, 259, 262, 266, 283, 289, 304, 313, 333, 337, 338, 345, 353, 374, 390, 424, 437, 446, 458, 463, 476, 483, 490, 497, 501, 521, 560, 633, 651, 686, 690, 863, 864, 896, 914, 947, 960, 986, 992, 1005, 1006, 1048, 1132], "q = (1, 0, 1/2)": [-107, -107, 121, 121, 129, 129, 152, 152, 167, 167, 186, 186, 202, 202, 217, 217, 235, 235, 267, 267, 278, 278, 293, 293, 306, 306, 322, 322, 355, 355, 388, 388, 423, 423, 444, 444, 464, 464, 467, 467, 529, 529, 547, 547, 629, 629, 676, 676, 912, 912, 916, 916, 953, 953, 976, 976, 1005, 1005, 1062, 1062], "q = (1/2, 1/2, 1/2)": [36, 82, 104, 110, 127, 128, 140, 143, 160, 162, 183, 193, 203, 214, 217, 219, 237, 239, 256, 269, 272, 280, 280, 295, 304, 317, 319, 326, 362, 365, 378, 380, 431, 433, 435, 439, 445, 462, 468, 473, 526, 534, 543, 559, 642, 643, 664, 668, 901, 908, 918, 922, 952, 954, 972, 974, 1022, 1030, 1035, 1064], "q = (1/2, 1/2, 0)": [48, 61, 73, 91, 111, 112, 114, 143, 144, 152, 157, 178, 182, 187, 200, 206, 229, 236, 243, 249, 263, 264, 298, 317, 322, 324, 335, 337, 349, 353, 378, 389, 422, 436, 445, 448, 467, 477, 488, 489, 501, 510, 538, 543, 622, 652, 684, 695, 863, 864, 890, 904, 963, 969, 972, 997, 1013, 1026, 1050, 1118], "q = (0, 0, 1/2)": [84, 84, 107, 107, 114, 114, 145, 145, 175, 175, 205, 205, 207, 207, 223, 223, 253, 253, 257, 257, 260, 260, 283, 283, 307, 307, 324, 324, 365, 365, 388, 388, 402, 402, 444, 444, 451, 451, 478, 478, 523, 523, 571, 571, 645, 645, 661, 661, 901, 901, 924, 924, 946, 946, 978, 978, 1032, 1032, 1048, 1048]}, "dispersion_cm-1": {"(ζ, 0, 0)": {"ζ = 0": [0, 0, 0, 93, 114, 126, 131, 141, 152, 154, 159, 180, 190, 192, 209, 223, 236, 241, 253, 265, 272, 285, 286, 292, 304, 313, 335, 337, 349, 365, 381, 395, 416, 427, 451, 453, 453, 478, 486, 492, 497, 512, 519, 550, 632, 647, 673, 700, 863, 864, 876, 905, 962, 969, 980, 999, 1021, 1030, 1054, 1109], "ζ = 1/2*": [-77, 62, 81, 102, 112, 120, 125, 135, 142, 155, 166, 171, 182, 186, 204, 219, 219, 227, 237, 245, 257, 283, 300, 319, 324, 327, 334, 337, 353, 362, 378, 391, 422, 428, 437, 456, 459, 481, 487, 492, 498, 502, 523, 555, 630, 651, 678, 697, 863, 864, 888, 904, 961, 970, 974, 993, 1016, 1020, 1050, 1124], "ζ = 1": [-141, -124, 84, 92, 118, 126, 127, 131, 158, 160, 170, 180, 186, 194, 196, 206, 221, 228, 259, 262, 266, 283, 289, 304, 313, 333, 337, 338, 345, 353, 374, 390, 424, 437, 446, 458, 463, 476, 483, 490, 497, 501, 521, 560, 633, 651, 686, 690, 863, 864, 896, 914, 947, 960, 986, 992, 1005, 1006, 1048, 1132]}, "(0, ζ, 0)": {"ζ = 0": [0, 0, 0, 93, 113, 114, 126, 139, 152, 154, 166, 180, 190, 209, 209, 221, 225, 236, 251, 265, 272, 286, 292, 296, 304, 316, 327, 335, 337, 349, 381, 400, 416, 422, 443, 453, 477, 477, 486, 497, 507, 512, 537, 550, 620, 647, 678, 700, 863, 864, 876, 915, 940, 969, 985, 999, 1021, 1030, 1035, 1114], "ζ = 1/2*": [-84, -42, 68, 97, 108, 109, 116, 130, 139, 154, 170, 184, 188, 196, 209, 217, 240, 242, 243, 257, 261, 281, 296, 297, 315, 317, 332, 335, 342, 351, 383, 387, 424, 434, 443, 460, 466, 480, 482, 493, 497, 507, 535, 551, 626, 650, 685, 694, 863, 864, 886, 915, 942, 966, 984, 1006, 1008, 1022, 1038, 1123], "ζ = 1": [-141, -124, 84, 92, 118, 126, 127, 131, 158, 160, 170, 180, 186, 194, 196, 206, 221, 228, 259, 262, 266, 283, 289, 304, 313, 333, 337, 338, 345, 353, 374, 390, 424, 437, 446, 458, 463, 476, 483, 490, 497, 501, 521, 560, 633, 651, 686, 690, 863, 864, 896, 914, 947, 960, 986, 992, 1005, 1006, 1048, 1132]}, "(0, 0, ζ)": {"ζ = 0": [0, 0, 0, 93, 114, 115, 126, 142, 152, 154, 159, 180, 190, 192, 209, 209, 225, 236, 252, 265, 272, 285, 286, 292, 305, 313, 334, 335, 337, 349, 381, 395, 416, 423, 451, 453, 468, 486, 492, 497, 512, 519, 550, 568, 623, 647, 673, 700, 864, 876, 905, 925, 956, 962, 969, 999, 1021, 1030, 1054, 1068], "ζ = 1/4*": [61, 63, 93, 106, 123, 133, 148, 149, 165, 174, 179, 183, 194, 198, 211, 219, 220, 235, 240, 250, 259, 279, 287, 301, 308, 311, 311, 327, 358, 361, 381, 407, 409, 429, 438, 446, 452, 468, 492, 496, 519, 522, 540, 574, 623, 647, 669, 690, 880, 889, 912, 929, 950, 961, 966, 989, 1028, 1029, 1047, 1062], "ζ = 1/2": [84, 84, 107, 107, 114, 114, 145, 145, 175, 175, 205, 205, 207, 207, 223, 223, 253, 253, 257, 257, 260, 260, 283, 283, 307, 307, 324, 324, 365, 365, 388, 388, 402, 402, 444, 444, 451, 451, 478, 478, 523, 523, 571, 571, 645, 645, 661, 661, 901, 901, 924, 924, 946, 946, 978, 978, 1032, 1032, 1048, 1048]}}, "density_of_states": {"bin_width_cm-1": 100, "percent_of_modes": [4, 17, 18, 13, 13, 7, 7, 0, 3, 10, 6, 1], "percent_imaginary": 1.5}, "mean_frequency_cm-1": null, "zero_point_energy_meV_per_atom": null, "vibrational_entropy_J_per_K_mol_atoms": null, "isochoric_heat_capacity_J_per_K_mol_atoms": null}, "ground_state": {"method": "r²SCAN+U", "program": "our DFT code", "energy_above_hull_meV_per_atom": 77, "magnetic_order": "antiferromagnetic"}, "notes_on_the_results": {"notes": ["There are imaginary modes at 2 of the 6 wavevectors that were calculated. The lowest calculated mode is 141i cm⁻¹ at the zone-boundary point q = (1, 0, 0). It has 79% of its kinetic energy on O and 19% on Si. O moves furthest. So the crystal would distort at 0 K, unless zero-point motion prevents it. Heat can make such a structure stable, which harmonic phonons can't show.", "The sums over the modes don't count as values, since they need every mode to be real. With every imaginary mode, which is 1.5% of all, taken as a real one of the same size, the sums over the zone give a mean frequency of 454 cm⁻¹, a zero-point energy of 84.5 meV per atom, and at 298 K an entropy of 16.7 and a heat capacity of 17.0 J/(K·mol of atoms). The lowest gap in the spectrum runs from 577 to 611 cm⁻¹.", "The forces are those of its calculated antiferromagnetic order at 0 K.", "The remaining notes are on the crystal's structure and ground state.", "The lowest calculated mixture of competing phases rests on the fitted energy of Cr, with which that metal's compounds are usually off by 0.1 eV for each of its atoms, and seldom by over 0.3. Alloys and other metal-rich compounds of Cr are left out in r²SCAN+U, and one of them might lower the mixture."]}, "run_times": {"this_property": ["Our DFT code, r²SCAN+U single point, 139 runs (spin-polarised): from 15 s (40 atoms, 48 k-points) to 2.7 min (80 atoms, 24 k-points) on 16 vCPUs, summing to 2.9 h.", "Our DFT code, PBEsol+U single point, 3 runs (40 atoms, spin-polarised): from 6 s to 20 s (both of those: 24 k-points) on 16 vCPUs, summing to 35 s.", "Our DFT code, PBEsol+U search for the lowest filling of the orbitals (40 atoms, 6 k-points, spin-polarised, light settings): 2.0 min on 4 vCPUs (Intel Xeon).", "Our DFT code, PBEsol+U relaxation (40 atoms, 24 k-points, spin-polarised, 6 steps): 25 s on 16 vCPUs (Intel Xeon).", "Our DFT code, PBEsol+U single point with band energies, 2 runs (40 atoms, 84 k-points, spin-polarised): 34 s (bands at 22 k-points) and 64 s (bands at 81 k-points) on 16 vCPUs (Intel Xeon).", "Our DFT code, PBEsol+U DFPT permittivity and Born charges with their ground state (40 atoms, 45 k-points, further k-points of its own for the field's response, spin-polarised): 2.6 min on 16 vCPUs (Intel Xeon).", "phonopy, phonon spectrum and thermal properties from given force constants (20 atoms): 15 s on 4 vCPUs (Intel Xeon).", "phonopy, phonon density of states from given force constants (20 atoms): 5 s on 4 vCPUs (Intel Xeon).", "phonopy, phonon dispersion from given force constants (20 atoms): 2 s on 4 vCPUs (Intel Xeon).", "Together these used 48 vCPU-hours."]}}